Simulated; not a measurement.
{"material": "amorphous Al₀.₇Zr₀.₃O₁.₆₅ on GaN", "family": "amorphous insulators on GaN and silicon carbide", "design": {"channel": "GaN", "host": "Al", "guest": "Zr", "share": 0.3, "nitrogen": 0}, "what": "one cell of amorphous Al₀.₇Zr₀.₃O₁.₆₅", "formula": "Al30Zr13O71", "method": "Quenched from the melt with the learned potential PET-MAD, which also gave the vibrations, and relaxed with its cell in r²SCAN (our DFT code). The gap with vibrations is from one snapshot, so its difference from the gap at rest is noisy. A gap is at Γ. It passes over one filled level for every 20 anions, and up to as many empty ones that are spread over fewer than ten atoms. The optical permittivity is from r²SCAN in VASP.", "check_against_measurements": {"summary": "Barriers for holes were compared with 18 photoemission values from three groups, mostly of simple oxides on GaN. A change of insulator within one group's values was 0.63 eV off, against 1.03 eV for predicting no change, but among the metal oxides alone it was hardly better than predicting no change. Barriers for electrons failed the same check (1.6 eV off, no better than no change), and oxynitrides, the interface's own dipole and the other properties are unchecked.", "properties": {"barrier for holes": {"bar": "missed, with an error in a change of 0.63 eV, where 0.5 was allowed and predicting no change gives 1.03", "least_change_taken_as_resolved": "0.65 eV"}}, "failed": {"barrier for electrons": "an error in a change of 1.63 eV, against a bar of 0.50 and 1.60 for predicting no change"}}, "caveats": ["The hybrid's gaps of these glasses can miss those of real films by about 2 eV either way. Silica's is 9.9 eV against a measured 8.9 (Afanas'ev and Stesmans, 2000), and MgO's barriers on GaN are 2.3 eV for holes and 0.1 for electrons, against a measured 1.2 and 2.8 (Supardan and colleagues, 2019)."], "caution": "Some of these results are doubtful; see the notes after them.", "quench_ps": 13.8, "partly_crystallised": false, "density_g_cm3": 3.699, "optical_permittivity_zz": 3.208, "gap_ev": {"r2scan": 4.676, "hse06": 5.732, "dielectric_dependent_pbe0": 7.081, "dielectric_dependent_pbe0_with_vibrations": 6.901}, "cations": {"Al": {"anions_around": 4.467, "median_bond_angstrom": 1.806}, "Zr": {"anions_around": 6.308, "median_bond_angstrom": 2.132}}, "largest_force_left_ev_angstrom": 0.055, "structure_from_learned_potential": {"lattice_angstrom": [[11.24, 0.0, 0.0], [0.0, 11.24, 0.0], [0.0, 0.0, 11.24]], "sites_fractional": [["Al", 0.9579, 0.8275, 0.767], ["O", 0.4323, 0.669, 0.765], ["O", 0.0871, 0.3049, 0.711], ["O", 0.7901, 0.5278, 0.1323], ["O", 0.4846, 0.7857, 0.449], ["O", 0.1645, 0.1061, 0.8696], ["Al", 0.2025, 0.1541, 0.3835], ["Al", 0.7286, 0.2285, 0.0356], ["O", 0.2889, 0.1471, 0.0633], ["Zr", 0.5649, 0.6336, 0.4285], ["O", 0.195, 0.564, 0.6672], ["O", 0.0626, 0.4092, 0.4929], ["Zr", 0.0954, 0.1167, 0.69], ["Zr", 0.5432, 0.5783, 0.8757], ["O", 0.516, 0.9877, 0.8885], ["O", 0.6479, 0.783, 0.8103], ["O", 0.9716, 0.4989, 0.9407], ["Zr", 0.9023, 0.352, 0.5655], ["O", 0.7862, 0.3473, 0.9372], ["O", 0.6551, 0.4407, 0.3021], ["Al", 0.4761, 0.16, 0.3007], ["Al", 0.4803, 0.3638, 0.0994], ["O", 0.421, 0.5702, 0.3223], ["O", 0.8776, 0.5334, 0.5089], ["Al", 0.7363, 0.0518, 0.3566], ["Al", 0.64, 0.5442, 0.1872], ["O", 0.7148, 0.7263, 0.5072], ["O", 0.4725, 0.8224, 0.2134], ["O", 0.5513, 0.5068, 0.0683], ["O", 0.3064, 0.6746, 0.1317], ["O", 0.9386, 0.1675, 0.825], ["O", 0.4626, 0.3076, 0.247], ["O", 0.2011, 0.6129, 0.9354], ["O", 0.346, 0.3638, 0.7156], ["Al", 0.6309, 0.8206, 0.2039], ["Al", 0.4044, 0.8908, 0.3634], ["O", 0.3134, 0.0647, 0.6949], ["O", 0.3895, 0.4815, 0.9201], ["O", 0.6151, 0.1561, 0.3716], ["Al", 0.3012, 0.5491, 0.036], ["Al", 0.9319, 0.0393, 0.4823], ["O", 0.1527, 0.2839, 0.3043], ["Zr", 0.3083, 0.3941, 0.3115], ["O", 0.0638, 0.7281, 0.8124], ["O", 0.3549, 0.1985, 0.3958], ["O", 0.6851, 0.9475, 0.2618], ["Al", 0.4914, 0.2873, 0.7418], ["Al", 0.3578, 0.9173, 0.6384], ["O", 0.9533, 0.4042, 0.2671], ["O", 0.5792, 0.2557, 0.0529], ["Al", 0.3913, 0.7978, 0.0826], ["Al", 0.852, 0.6833, 0.1562], ["Al", 0.7961, 0.3801, 0.271], ["Zr", 0.339, 0.0462, 0.8915], ["O", 0.3335, 0.8716, 0.8087], ["Al", 0.4937, 0.8296, 0.824], ["O", 0.8658, 0.8689, 0.8893], ["O", 0.5841, 0.428, 0.7847], ["Al", 0.6403, 0.0722, 0.8503], ["Al", 0.8653, 0.0282, 0.8424], ["Al", 0.7212, 0.3416, 0.7765], ["O", 0.5139, 0.8895, 0.6669], ["Al", 0.7528, 0.7661, 0.9289], ["O", 0.304, 0.9241, 0.0513], ["O", 0.2374, 0.8129, 0.6102], ["O", 0.2586, 0.8034, 0.358], ["O", 0.7569, 0.0912, 0.9581], ["O", 0.3249, 0.4211, 0.1218], ["O", 0.173, 0.342, 0.9289], ["O", 0.3706, 0.9886, 0.4921], ["O", 0.8072, 0.2573, 0.1703], ["O", 0.0307, 0.7129, 0.4827], ["O", 0.1861, 0.5529, 0.3086], ["O", 0.1585, 0.0622, 0.2634], ["O", 0.9573, 0.7015, 0.0481], ["O", 0.5702, 0.4864, 0.5261], ["Al", 0.0474, 0.6389, 0.9437], ["O", 0.7229, 0.3095, 0.6192], ["Zr", 0.2098, 0.4041, 0.6017], ["Zr", 0.9892, 0.3314, 0.8608], ["Zr", 0.691, 0.8678, 0.6274], ["O", 0.905, 0.6644, 0.2975], ["O", 0.8619, 0.7777, 0.6579], ["O", 0.801, 0.3134, 0.4164], ["Zr", 0.0164, 0.548, 0.3735], ["O", 0.4906, 0.2268, 0.5923], ["O", 0.3285, 0.4192, 0.4792], ["O", 0.9936, 0.9746, 0.7388], ["O", 0.738, 0.0041, 0.7449], ["O", 0.8711, 0.4022, 0.7412], ["O", 0.0692, 0.9651, 0.4949], ["O", 0.0239, 0.2161, 0.061], ["Al", 0.2983, 0.6626, 0.2898], ["Al", 0.3622, 0.1408, 0.5527], ["O", 0.401, 0.2231, 0.8694], ["O", 0.406, 0.0254, 0.2592], ["Zr", 0.9896, 0.2235, 0.2324], ["O", 0.4844, 0.7464, 0.97], ["Al", 0.8709, 0.6893, 0.5262], ["O", 0.7328, 0.7751, 0.0871], ["Al", 0.8203, 0.4974, 0.9806], ["Al", 0.1625, 0.2006, 0.9962], ["Zr", 0.621, 0.3268, 0.4797], ["Al", 0.143, 0.8253, 0.4805], ["O", 0.2004, 0.1826, 0.5415], ["O", 0.7343, 0.605, 0.9101], ["O", 0.9569, 0.1679, 0.5696], ["O", 0.7813, 0.9827, 0.4978], ["Al", 0.3137, 0.3554, 0.8658], ["O", 0.6495, 0.6759, 0.2677], ["O", 0.624, 0.2152, 0.7992], ["Zr", 0.2478, 0.697, 0.7606], ["Al", 0.2786, 0.0306, 0.1662], ["O", 0.8957, 0.0957, 0.3346]]}, "structure_after_r2scan": {"lattice_angstrom": [[11.013, -0.176, 0.202], [-0.176, 11.107, 0.111], [0.202, 0.111, 11.5]], "sites_fractional": [["Al", 0.9717, 0.8391, 0.7645], ["O", 0.434, 0.6605, 0.7737], ["O", 0.1007, 0.311, 0.7161], ["O", 0.7766, 0.5199, 0.1374], ["O", 0.5008, 0.7909, 0.4417], ["O", 0.1574, 0.0826, 0.8743], ["Al", 0.1854, 0.1098, 0.3894], ["Al", 0.7137, 0.2401, 0.0364], ["O", 0.2865, 0.1419, 0.0539], ["Zr", 0.5929, 0.6469, 0.4369], ["O", 0.1888, 0.5661, 0.6627], ["O", 0.07, 0.4169, 0.4886], ["Zr", 0.1071, 0.1221, 0.6968], ["Zr", 0.539, 0.5716, 0.8896], ["O", 0.514, 0.9841, 0.8819], ["O", 0.6605, 0.7909, 0.8179], ["O", 0.9726, 0.4929, 0.9414], ["Zr", 0.9027, 0.3515, 0.551], ["O", 0.7816, 0.3526, 0.9316], ["O", 0.6501, 0.4526, 0.3181], ["Al", 0.4783, 0.1623, 0.3026], ["Al", 0.4569, 0.3626, 0.0927], ["O", 0.4572, 0.5849, 0.3058], ["O", 0.879, 0.5418, 0.4949], ["Al", 0.7323, 0.053, 0.377], ["Al", 0.588, 0.5513, 0.2142], ["O", 0.7324, 0.7376, 0.5164], ["O", 0.4764, 0.8146, 0.2085], ["O", 0.5363, 0.5095, 0.0798], ["O", 0.3043, 0.6668, 0.1341], ["O", 0.9498, 0.1601, 0.8321], ["O", 0.4543, 0.3069, 0.242], ["O", 0.196, 0.6068, 0.9406], ["O", 0.3466, 0.3823, 0.7192], ["Al", 0.6363, 0.8309, 0.2052], ["Al", 0.4155, 0.8929, 0.3602], ["O", 0.312, 0.0603, 0.6908], ["O", 0.3828, 0.4568, 0.9425], ["O", 0.6116, 0.1611, 0.3821], ["Al", 0.2852, 0.5393, 0.0454], ["Al", 0.9391, 0.0427, 0.4961], ["O", 0.1293, 0.2477, 0.3209], ["Zr", 0.284, 0.3638, 0.3146], ["O", 0.0712, 0.7373, 0.8193], ["O", 0.3428, 0.1836, 0.3893], ["O", 0.6841, 0.949, 0.2822], ["Al", 0.4875, 0.2955, 0.7339], ["Al", 0.363, 0.9156, 0.6377], ["O", 0.9569, 0.417, 0.2591], ["O", 0.56, 0.2593, 0.0416], ["Al", 0.396, 0.7909, 0.0815], ["Al", 0.826, 0.6803, 0.1582], ["Al", 0.7909, 0.4026, 0.2584], ["Zr", 0.336, 0.0386, 0.889], ["O", 0.3337, 0.8648, 0.8045], ["Al", 0.4972, 0.8245, 0.8257], ["O", 0.883, 0.8844, 0.888], ["O", 0.5815, 0.4342, 0.7837], ["Al", 0.6338, 0.0823, 0.8483], ["Al", 0.8527, 0.0375, 0.8642], ["Al", 0.7199, 0.3534, 0.7684], ["O", 0.5202, 0.882, 0.6676], ["Al", 0.7699, 0.7637, 0.9342], ["O", 0.3173, 0.9194, 0.0474], ["O", 0.2398, 0.811, 0.6074], ["O", 0.2732, 0.7953, 0.3611], ["O", 0.7411, 0.1011, 0.9625], ["O", 0.2978, 0.4132, 0.1376], ["O", 0.1607, 0.3227, 0.932], ["O", 0.378, 0.9861, 0.4915], ["O", 0.7894, 0.2699, 0.1685], ["O", 0.031, 0.7277, 0.4765], ["O", 0.201, 0.5465, 0.3193], ["O", 0.1843, 0.027, 0.262], ["O", 0.9084, 0.6879, 0.0148], ["O", 0.5667, 0.5015, 0.5336], ["Al", 0.0404, 0.6395, 0.9408], ["O", 0.7184, 0.3286, 0.6106], ["Zr", 0.2177, 0.4078, 0.5942], ["Zr", 0.9857, 0.3355, 0.8526], ["Zr", 0.7024, 0.8691, 0.6467], ["O", 0.9385, 0.6713, 0.2583], ["O", 0.8695, 0.7644, 0.6774], ["O", 0.8048, 0.3207, 0.4045], ["Zr", 0.0203, 0.5613, 0.3623], ["O", 0.4832, 0.2372, 0.5877], ["O", 0.339, 0.4134, 0.4646], ["O", 0.0092, 0.9701, 0.6884], ["O", 0.7436, 0.0145, 0.7547], ["O", 0.8769, 0.4008, 0.7292], ["O", 0.0914, 0.985, 0.4683], ["O", 0.0147, 0.1849, 0.0825], ["Al", 0.3177, 0.6573, 0.2895], ["Al", 0.3602, 0.1409, 0.5468], ["O", 0.3924, 0.2168, 0.8519], ["O", 0.4287, 0.0239, 0.2499], ["Zr", 0.9663, 0.2282, 0.2402], ["O", 0.4833, 0.7401, 0.9671], ["Al", 0.8832, 0.6906, 0.543], ["O", 0.7277, 0.794, 0.0822], ["Al", 0.8176, 0.5034, 0.988], ["Al", 0.146, 0.1771, 0.9994], ["Zr", 0.616, 0.3415, 0.4766], ["Al", 0.1567, 0.8321, 0.4744], ["O", 0.2039, 0.1887, 0.5481], ["O", 0.7234, 0.601, 0.9146], ["O", 0.9611, 0.1761, 0.573], ["O", 0.7834, 0.9872, 0.515], ["Al", 0.3029, 0.3466, 0.8627], ["O", 0.6775, 0.6835, 0.2628], ["O", 0.6219, 0.2212, 0.7859], ["Zr", 0.2506, 0.6924, 0.7585], ["Al", 0.2981, 0.0256, 0.1597], ["O", 0.8935, 0.095, 0.3496]]}, "notes_on_the_results": {"known_limit": "Against 12 measured cases on GaN and SiC, ten of this method's conduction edges were within about 0.8 eV, as often high as low. MgO's was about 3 eV too low, and that of an oxide of Al and Ti 1.5 eV too high. So a change in the barrier for electrons between insulators was no better than predicting none. "}, "run_times": ["r²SCAN and HSE06 on the channel's crystal in our DFT code (4 atoms): 11 s on 16 vCPUs (Intel Xeon).", "melt, quench and vibrations of the glass with PET-MAD, 6 runs (114 atoms): 2,028 to 2,134 s each on 4 vCPUs (AMD EPYC).", "r²SCAN relaxation of the glass in our DFT code, 6 runs (114 atoms): 77 to 222 s each on 16 vCPUs (AMD EPYC, Intel Xeon).", "levels of the glass in our DFT code, once with HSE06 and twice with dielectric-dependent PBE0, 6 runs (114 atoms): 200 to 488 s each on 16 vCPUs (AMD EPYC, Intel Xeon).", "melt and quench of the insulator on the channel with PET-MAD, 10 runs (299 atoms): 721 to 2,574 s each on 16 vCPUs (AMD EPYC, Intel Xeon).", "r²SCAN relaxation of the stack in our DFT code, 10 runs (389 atoms): 317 to 561 s each on 16 vCPUs (AMD EPYC, Intel Xeon)."]}